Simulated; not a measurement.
{"formula": "Ag4BiP10", "space_group": "R3m", "property": "optical response and colour of a metal", "method": {"name": "r²SCAN", "program": "dft", "known_error": "In our tests on 21 metals, its reflectance near 633 nm missed the measured one by 4 percentage points in the median, but by 19 to 28 in copper, TiN and AuAl₂, and in an earlier test by 38 in VN."}, "notes": ["The spectrum is that of independent particles, without local fields or spin–orbit coupling. The free electrons' damping isn't calculated, but taken as 0.1 eV. The transitions between bands are smeared by 0.1 eV, and their lifetimes, which would smooth peaks and dips, are left out.", "A reflectance is a flat surface's at normal incidence, and the colour is that of its mirror reflection in daylight. They and ε are means over polarisations. The film is free-standing and has that mean ε, and the sunlight is AM1.5G. The sphere is far smaller than the wavelength, and a value for a range is a mean over photon energy.", "r²SCAN puts the filled d bands of Ag too high, so any transitions from them begin too low, in a true metal by some tenths of an eV.", "The lowest plasmon is taken as the first energy at which ε₁ rises through zero with an ε₂ under 2, or under 5 if that zero is sharp. The strongest peak of energy loss can lie far higher. Over 8 eV ε₁ often grazes zero, so the plasmon can be many eV wide, and another zero could have counted. Its energy hasn't been tested against measurement."], "values": {"unscreened_plasma_energy_of_free_electrons_eV": 2.14, "least_unscreened_plasma_energy_over_polarisations_eV": 1.48, "polarisation_of_plasmon_and_onset": "across c", "lowest_plasmon_eV": 16.9, "interband_onset_eV": 0.4, "reflectance_percent": {"450 nm": 38, "550 nm": 36, "633 nm": 35, "650 nm": 35}, "permittivity_at_633_nm": {"ε1": 11, "ε2": 7.5}, "interband_ε2": {"0.5 eV": 2.9, "0.75 eV": 10, "1 eV": 9.0, "1.25 eV": 5.2, "1.5 eV": 8.3, "2 eV": 7.5, "3 eV": 11, "5 eV": 11}, "colour_CIELAB": {"L*": 66, "a*": 0, "b*": -3, "C*": 3}, "sunlight_absorbed_by_an_opaque_piece_percent": 64, "daylight_through_a_10_nm_film_percent": 41, "width_of_hyperbolic_range_eV": 0.0, "absorption_of_a_small_sphere_in_water_um2_per_um3": {"400 to 700 nm": 7.9, "700 to 1350 nm": 4.4}, "mean_interband_ε2_from_800_to_2500_nm": 7.6}, "structure": {"cell": {"a": 7.589, "c": 18.861}, "sites": [["Ag", "3a", 0, 0, 0], ["Ag", "9b", 0.144, 0.856, 0.4624], ["Bi", "3a", 0, 0, 0.5866], ["P", "3a", 0, 0, 0.1318], ["P", "9b", 0.15, 0.85, 0.3302], ["P", "9b", 0.176, 0.824, 0.8357], ["P", "9b", 0.1758, 0.8242, 0.9517]], "relaxed_in": "r²SCAN", "starting_structure": "a guess, made by putting other elements into another crystal's structure, and relaxing or resizing it with learned potentials"}, "ground_state": {"method": "r²SCAN", "program": "dft", "energy_above_hull_meV_per_atom": 33, "magnetic_order": "none"}, "notes_on_the_results": {"notes": ["The free electrons' plasma energy is 2.14 eV (2.4 across c and 1.5 along c). The plasmon is given for light polarised across c, where the crystal conducts best. That polarisation's ε₁ first rises through zero at 0.47 eV, but with an ε₂ of 8.0 that is too damped to count as a plasmon. The lowest zero that is sharp, or has little loss, is the plasmon at 16.90 eV.", "Up to 8 eV, the mean ε₂ of the transitions between bands has local peaks of 10 at 0.8 eV and 16 at 4.2 eV. For light polarised across c, the ε₂ of the transitions between bands first reaches 1 at 0.40 eV. A clear window, in which it stays under 1 just above the plasmon, is looked for only where the plasmon lies under 5 eV.", "At 633 nm, depending on the polarisation, it reflects 34% across c and 37% along c, a contrast of 4 points by the unrounded values.", "Between 0.5 and 5 eV, a small sphere of it in water absorbs with its most prominent peak at 1.12 eV, where its cross-section for each volume is 4.9 μm² per μm³ and ε is 5.5 + 8.9i for the polarisation that absorbs most. By 5 eV that cross-section has risen further, to 46. The sphere's plasmon needs ε₁ near −3.5 and a small ε₂.", "From 4.38 eV to 4.73 eV, ε₁ is negative for one polarisation and positive for another, and that is the widest of several such stretches. But to count as hyperbolic it has to be larger in size than ε₂ in both, and no such range is 0.05 eV wide. Within that stretch it comes nearest at 4.54 eV, where ε is 1.2 + 12i across c and −1.5 + 16i along c."]}, "run_times": {"this_property": ["r²SCAN single point with independent-particle optics (15 atoms, 6×6×6 k-mesh, 161 bands, k·p interpolation between the k-points): 2.0 min on 4 vCPUs (AMD EPYC)."]}}